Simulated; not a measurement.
{"formula": "Y2GeSe4", "space_group": "Fd-3m", "property": "band gap under pressure", "method": {"name": "r²SCAN+rVV10, from cells of slightly less and more volume with the shape and atoms relaxed, at 0 K", "program": "dft", "known_error": "In our tests of r²SCAN on nine mostly stiff crystals without moments, the gap's dE/d ln V was on average 1.0 eV from the measured one and its dE/dP 7 meV per GPa, though a soft crystal's error per GPa can be many times that."}, "notes": ["The remaining notes are on the crystal's structure and ground state.", "The gap in r²SCAN+rVV10 is typically 20 to 30% too narrow, by our tests."], "structure": {"origin_choice": 2, "cell": {"a": 11.721}, "sites": [["Y", "16c", 0, 0, 0], ["Ge", "8b", 0.375, 0.375, 0.375], ["Se", "32e", 0.2434, 0.2434, 0.2434]], "relaxed_in": "r²SCAN+rVV10", "starting_structure": "a calculated one from the Open Quantum Materials Database"}, "values": {"gap_slope_with_pressure_meV_per_GPa": -79.5, "gap_slope_with_log_volume_eV": 4.13, "least_direct_gap_slope_with_log_volume_eV": 4.14, "hydrostatic_bulk_modulus_GPa": 51.9}, "ground_state": {"method": "r²SCAN+rVV10", "program": "dft", "energy_above_hull_meV_per_atom": 92, "band_gap_eV": 1.31, "magnetic_order": "none"}, "notes_on_the_results": {"notes": ["With 2% less and more volume (steps of 0.02 in ln V), and the shape and atoms relaxed, the pressure changes by +1.07 and −1.00 GPa, which is a bulk modulus of 51.9 GPa.", "The r²SCAN+rVV10 gap changes by −86 meV when squeezed and by +79 meV when stretched, so dE/d ln V is 4.13 eV and dE/dP is −79.5 meV per GPa.", "The least direct gap changes by −86 meV when squeezed and by +79 meV when stretched, so its dE/d ln V is 4.14 eV and its dE/dP is −79.8 meV per GPa."]}, "run_times": {"this_property": ["r²SCAN+rVV10 relaxation in a fixed cell, 3 runs (14 atoms, 5×5×5 k-mesh): from 7 s (2 steps) to 11 s (3 steps) on 16 vCPUs (AMD EPYC), summing to 28 s.", "r²SCAN+rVV10 single point with band energies, 3 runs (14 atoms, 3×3×3 k-mesh, bands at 12 k-points): 14 to 16 s each on 4 vCPUs (AMD EPYC), summing to 45 s.", "Together these used 10 vCPU-minutes."]}}